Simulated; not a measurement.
{"material": "amorphous Nb₅₅Ti₃₀Ta₁₅ oxide", "family": "optical oxide films and glasses", "design": {"base": "Nb", "second": "Ti", "second_percent": 30, "third": "Ta", "third_percent": 15, "fourth": null, "fourth_percent": 0}, "nominal_atomic_percent": {"Nb": 16.42, "O": 70.15, "Ta": 4.48, "Ti": 8.96}, "method": "One cell of this glass, which learned potentials quenched from the melt and DFT then relaxed. One cell's values scatter about the glass's. Springs kept the hot anions from pairing. So fast a quench leaves more disorder than a real glass has, and the composition may really crystallise or unmix. VASP then calculated the cells in r²SCAN+rVV10 at one k-point, without spin. A cell counts as relaxed if no force is over 0.15 eV/Å. A learned potential proposes how the ions follow a strain or a field, and directions in which it slides are pinned. That can leave one cell's modulus a fifth too high. The moduli are Voigt's averages, an upper bound. Neighbours are counted within 1.32 times the cation's usual distance to its three nearest anions, and their means are over the cations. The mean bond length averages each kind of bond's median. The formation energy is from the elements' crystals and molecules, whose runs had their own cutoff and k-meshes, with no correction. The electrons' responses are plain r²SCAN's. The spectrum is of independent electrons on a finer mesh, with the empty bands raised by HSE06's shift. Tauc's line is fitted where α is 30,000 to 200,000 per cm, and no gap is given where it ends well below the cells' lowest transitions. The index is at 633 nm, from ε∞ in a finite field, with that spectrum's dispersion.", "check_against_measurements": {"summary": "Against measurements on dense films and bulk glasses of oxides and oxynitrides, this method's mean error, and its root-mean-square error in a change, were: density 1% low and 5% (45 cases); Young's modulus 18% low and 21% (29 cases); index 1% high and 3% (34 cases); dielectric constant κ 3% low and 37% (76 cases); Tauc gap 13% low and 23% (31 cases, and 1 with no value). Over amorphous materials of all sorts, they were 1% high and 2% for 50 bond lengths, and 1% high and 13% for 53 coordination numbers. No formation energy or thermal conductivity was compared.", "properties": {"density": {"bar": "met", "least_change_taken_as_resolved": "12%"}, "Young's modulus": {"bar": "missed, with an error in a change of 21% (23% among films), against a bar of 11% and 64% for predicting no change", "least_change_taken_as_resolved": "26%"}, "refractive index": {"bar": "missed, with an error in a change of 4.1% among films, against a bar of 3.5% and 19% for predicting no change", "least_change_taken_as_resolved": "7%"}, "dielectric constant κ": {"bar": "missed, with an error in a change of 37% (45% among films), against a bar of 15% and 90% for predicting no change", "least_change_taken_as_resolved": "57%"}, "Tauc gap": {"bar": "missed, with an error in a change of 23%, against a bar of 9% and 39% for predicting no change", "least_change_taken_as_resolved": "26%"}, "mean bond length": {"bar": "missed, with an error in a change of 2.7% among films, against a bar of 2% and 22% for predicting no change", "least_change_taken_as_resolved": "4%"}, "mean coordination number": {"bar": "missed, with an error in a change of 13% (15% among films), against a bar of 10% and 69% for predicting no change", "least_change_taken_as_resolved": "17%"}}}, "atoms_in_the_cell": {"Nb": 16, "O": 68, "Ta": 4, "Ti": 9}, "density_g_per_cm3": 4.804, "youngs_modulus_gpa": 89.519, "mean_coordination": 5.517, "mean_bond_length_angstrom": 1.938, "formation_energy_ev_per_atom": -3.002, "bulk_modulus_gpa": 45.756, "shear_modulus_gpa": 38.128, "failures": [], "structure_from_the_learned_potential": {"cubic_cell_side_angstrom": 10.929, "positions_angstrom": {"Nb": [[6.559, 5.068, 1.276], [7.928, 8.54, 2.328], [7.141, 0.634, 5.905], [1.643, 9.749, 6.499], [2.396, 6.05, 7.217], [8.736, 3.493, 3.745], [2.733, 8.655, 2.253], [0.631, 0.471, 9.647], [5.095, 3.798, 5.605], [10.121, 7.774, 8.129], [2.315, 3.684, 10.438], [10.892, 5.714, 4.064], [4.298, 6.748, 10.333], [5.103, 0.028, 3.064], [4.202, 7.726, 5.009], [9.715, 4.116, 0.787]], "O": [[10.599, 0.006, 0.401], [0.897, 5.402, 5.788], [8.17, 5.159, 0.214], [6.76, 6.81, 7.253], [6.618, 4.81, 5.465], [4.932, 6.031, 1.124], [1.49, 10.623, 8.141], [2.912, 3.255, 1.196], [6.753, 2.106, 9.303], [3.853, 2.98, 9.625], [4.83, 3.836, 7.445], [3.847, 9.316, 3.923], [9.054, 8.921, 0.765], [7.076, 4.293, 2.859], [4.895, 0.687, 10.672], [6.472, 9.559, 2.19], [0.985, 8.249, 1.53], [1.49, 5.073, 3.104], [1.263, 2.274, 3.188], [3.441, 8.18, 0.331], [2.374, 8.032, 6.179], [10.831, 7.509, 4.263], [3.583, 1.095, 3.555], [8.107, 1.801, 7.041], [2.865, 10.927, 5.777], [1.426, 2.145, 5.762], [8.093, 8.117, 4.265], [1.507, 10.342, 2.736], [8.065, 2.017, 4.445], [9.666, 0.666, 9.028], [0.478, 4.357, 0.138], [6.035, 3.394, 0.455], [10.212, 3.37, 7.657], [7.565, 4.345, 8.366], [1.168, 2.195, 9.661], [10.711, 9.085, 6.749], [3.074, 7.18, 3.25], [6.12, 10.607, 4.549], [9.215, 2.869, 10.354], [2.141, 10.682, 10.641], [3.734, 5.91, 5.834], [0.757, 6.855, 8.1], [3.832, 3.792, 4.154], [6.012, 1.334, 2.16], [5.654, 5.238, 9.742], [8.993, 7.56, 6.416], [9.349, 2.748, 2.101], [8.85, 5.503, 4.706], [7.672, 9.353, 8.951], [10.388, 3.651, 4.749], [4.395, 9.56, 8.987], [4.985, 8.55, 6.492], [5.951, 7.583, 9.625], [5.837, 7.052, 4.459], [9.652, 9.614, 3.132], [5.709, 2.099, 5.54], [8.884, 6.687, 9.058], [10.429, 9.106, 9.407], [7.341, 6.889, 1.895], [0.528, 10.445, 5.02], [7.761, 0.401, 0.208], [1.965, 4.32, 7.752], [8.613, 10.388, 5.609], [2.848, 5.447, 10.437], [3.553, 6.771, 8.49], [9.869, 5.203, 2.452], [6.28, 10.683, 7.29], [4.018, 10.079, 1.626]], "Ta": [[8.814, 10.158, 10.142], [8.627, 2.785, 8.542], [7.511, 6.619, 5.436], [1.827, 0.834, 4.295]], "Ti": [[5.837, 9.063, 8.084], [9.692, 9.052, 5.081], [0.599, 3.594, 6.418], [6.337, 1.539, 0.305], [7.151, 6.174, 8.885], [2.487, 3.596, 2.947], [3.82, 10.17, 10.645], [5.528, 3.487, 9.119], [10.893, 9.721, 1.788]]}}, "structure_relaxed_by_dft": {"cubic_cell_side_angstrom": 10.883, "positions_angstrom": {"Nb": [[6.48, 5.055, 1.45], [7.917, 8.475, 2.404], [7.151, 0.572, 5.839], [1.669, 9.73, 6.497], [2.356, 6.053, 7.179], [8.675, 3.469, 3.718], [2.738, 8.554, 2.235], [0.611, 0.399, 9.634], [5.166, 3.755, 5.335], [10.058, 7.819, 8.183], [2.227, 3.744, 10.207], [10.832, 5.7, 4.047], [4.31, 6.761, 10.203], [5.108, 10.883, 3.056], [4.202, 7.693, 5.012], [9.614, 4.304, 0.695]], "O": [[10.427, 0.039, 0.436], [0.946, 5.381, 5.768], [7.96, 5.272, 0.163], [6.819, 6.897, 7.389], [6.642, 4.84, 5.665], [4.923, 5.977, 1.096], [1.581, 10.629, 8.138], [2.708, 3.238, 1.048], [6.616, 2.115, 9.284], [3.816, 3.052, 9.492], [4.677, 3.59, 7.125], [3.787, 9.261, 3.911], [8.972, 8.836, 0.783], [6.902, 4.23, 3.106], [4.634, 0.835, 10.682], [6.428, 9.43, 2.222], [0.955, 8.187, 1.577], [1.446, 5.075, 3.043], [1.249, 2.286, 3.176], [3.419, 8.118, 0.351], [2.376, 8.01, 6.124], [10.822, 7.506, 4.297], [3.589, 1.093, 3.494], [7.812, 1.916, 6.988], [2.871, 0.043, 5.757], [1.443, 2.175, 5.742], [8.085, 8.141, 4.363], [1.523, 10.336, 2.695], [8.176, 1.912, 4.387], [9.526, 0.726, 9.013], [0.371, 4.507, 10.822], [6.038, 3.414, 0.624], [10.132, 3.244, 7.607], [7.536, 4.289, 8.358], [1.1, 2.144, 9.644], [10.693, 9.157, 6.797], [3.146, 7.079, 3.192], [6.079, 10.446, 4.575], [9.037, 2.95, 10.371], [2.031, 10.513, 10.679], [3.703, 5.891, 5.809], [0.784, 6.955, 8.04], [3.889, 3.861, 3.914], [6.072, 1.249, 2.143], [5.48, 5.169, 9.495], [9.057, 7.539, 6.456], [9.264, 2.898, 2.03], [8.825, 5.524, 4.7], [7.938, 9.082, 8.808], [10.364, 3.686, 4.724], [4.601, 9.412, 9.114], [4.969, 8.478, 6.524], [6.11, 7.462, 9.774], [5.857, 7.014, 4.504], [9.63, 9.574, 3.134], [5.78, 2.067, 5.196], [9.028, 6.51, 9.049], [10.513, 9.191, 9.426], [7.364, 6.778, 2.1], [0.565, 10.387, 4.987], [7.454, 0.242, 0.039], [1.894, 4.365, 7.865], [8.681, 10.421, 5.603], [2.853, 5.476, 10.377], [3.567, 6.843, 8.419], [9.81, 5.304, 2.392], [6.412, 10.486, 7.278], [4.024, 10.012, 1.618]], "Ta": [[8.764, 10.085, 10.151], [8.583, 2.651, 8.537], [7.503, 6.612, 5.531], [1.849, 0.83, 4.246]], "Ti": [[5.989, 8.87, 8.055], [9.734, 9.013, 5.108], [0.567, 3.572, 6.376], [6.181, 1.587, 0.262], [7.235, 6.047, 9.022], [2.444, 3.606, 2.813], [3.788, 10.133, 10.612], [5.438, 3.48, 8.787], [10.873, 9.706, 1.803]]}}, "run_times": ["melt and quench on the learned potential PET-MAD-S 1.6 (with VASP's single points, to correct its pressure), 6 runs (97 to 104 atoms): 7,455 to 9,335 s each on 4 vCPUs (AMD EPYC).", "r²SCAN+rVV10 relaxation in VASP, 6 runs (97 to 104 atoms): 465 to 3,120 s each on 16 vCPUs (AMD EPYC, Intel Xeon).", "r²SCAN response to a field in VASP, 4 runs (97 to 104 atoms): 2,469 to 3,696 s each on 16 vCPUs (AMD EPYC, Intel Xeon).", "r²SCAN+rVV10 force constants in VASP, 4 runs (97 to 104 atoms): 577 to 2,102 s each on 16 vCPUs (AMD EPYC, Intel Xeon).", "r²SCAN+rVV10 elastic constants in VASP, 6 runs (97 to 104 atoms): 1,095 to 2,555 s each on 16 vCPUs (AMD EPYC, Intel Xeon).", "HSE06 levels in VASP, 4 runs (97 to 104 atoms): 184 to 455 s each on 16 vCPUs (AMD EPYC, Intel Xeon).", "r²SCAN optical spectrum in VASP, 4 runs (97 to 104 atoms): 727 to 1,179 s each on 16 vCPUs (AMD EPYC, Intel Xeon)."]}